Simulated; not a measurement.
{"formula": "Y3Ni2", "space_group": "R-3", "property": "optical response and colour of a metal", "method": {"name": "r²SCAN", "program": "dft", "known_error": "In our tests on 21 metals, its reflectance near 633 nm missed the measured one by 4 percentage points in the median, but by 19 to 28 in copper, TiN and AuAl₂, and in an earlier test by 38 in VN."}, "notes": ["The spectrum is that of independent particles, without local fields or spin–orbit coupling. The free electrons' damping isn't calculated, but taken as 0.1 eV. The transitions between bands are smeared by 0.1 eV, and their lifetimes, which would smooth peaks and dips, are left out.", "A reflectance is a flat surface's at normal incidence, and the colour is that of its mirror reflection in daylight. They and ε are means over polarisations. The film is free-standing and has that mean ε, and the sunlight is AM1.5G. The sphere is far smaller than the wavelength, and a value for a range is a mean over photon energy.", "The lowest plasmon is taken as the first energy at which ε₁ rises through zero with an ε₂ under 2, or under 5 if that zero is sharp. The strongest peak of energy loss can lie far higher. Over 8 eV ε₁ often grazes zero, so the plasmon can be many eV wide, and another zero could have counted. Its energy hasn't been tested against measurement."], "structure": {"cell": {"a": 8.618, "c": 15.77}, "sites": [["Y", "3a", 0, 0, 0], ["Y", "6c", 0, 0, 0.2085], ["Y", "18f", 0.0244, 0.2582, 0.593], ["Ni", "18f", 0.0229, 0.5989, 0.5614]], "relaxed_in": "r²SCAN", "starting_structure": "a guess, made by putting other elements into a known structure and scaling its cell"}, "values": {"unscreened_plasma_energy_of_free_electrons_eV": 1.71, "least_unscreened_plasma_energy_over_polarisations_eV": 1.65, "polarisation_of_plasmon_and_onset": "none, as they are those of the mean ε", "lowest_plasmon_eV": 12.83, "interband_onset_eV": null, "reflectance_percent": {"450 nm": 54, "550 nm": 58, "633 nm": 58, "650 nm": 58}, "permittivity_at_633_nm": {"ε1": -4.3, "ε2": 20}, "interband_ε2": {"0.5 eV": 78, "0.75 eV": 50, "1 eV": 40, "1.25 eV": 29, "1.5 eV": 27, "2 eV": 20, "3 eV": 12, "5 eV": 4.1}, "plasmonic_quality_−ε1/ε2_at_633_nm": 0.21, "colour_CIELAB": {"L*": 80, "a*": -1, "b*": 3, "C*": 4}, "sunlight_absorbed_by_an_opaque_piece_percent": 40, "daylight_through_a_10_nm_film_percent": 25, "width_of_hyperbolic_range_eV": 0.0, "absorption_of_a_small_sphere_in_water_um2_per_um3": {"400 to 700 nm": 17, "700 to 1350 nm": 5.2}, "mean_interband_ε2_from_800_to_2500_nm": 41}, "ground_state": {"method": "r²SCAN", "program": "dft", "energy_above_hull_meV_per_atom": 29, "magnetic_order": "none"}, "notes_on_the_results": {"notes": ["The free electrons' plasma energy is 1.71 eV (1.7 across c and 1.8 along c). With the transitions between bands, the lowest plasmon lies at 12.83 eV, where the mean ε₁ rises through zero and ε₂, with the free electrons' part, is 0.67.", "The mean ε₂ of the transitions between bands is already over 1 at 0.3 eV, the lowest energy that is looked at, so no onset is given. A clear window, in which it stays under 1 just above the plasmon, is looked for only where the plasmon lies under 5 eV.", "At 633 nm, by axis, ε is −2.1 + 18i across c and −8.7 + 25i along c. Depending on the polarisation, it reflects 54% across c and 64% along c, a contrast of 10 points.", "The absorption of a small sphere of it in water has no strong, clear peak between 0.5 and 5 eV, but rises to 116 μm² per μm³ by 5 eV. The sphere's plasmon needs ε₁ near −3.5 and a small ε₂.", "From 0.71 eV to 1.05 eV, ε₁ is negative for one polarisation and positive for another, and that is the widest of several such stretches. But to count as hyperbolic it has to be larger in size than ε₂ in both, and no such range is 0.05 eV wide. Within that stretch it comes nearest at 0.88 eV, where ε is −8.5 + 43i across c and 5.6 + 45i along c.", "The remaining notes are on the crystal's structure and ground state.", "Another structure of this formula, a measured one (COD 2106470) in space group P4_12_12, lies 27 meV per atom below the crystal."]}, "run_times": {"this_property": ["r²SCAN single point with independent-particle optics (15 atoms, 175 k-points, 275 bands, k·p interpolation between the k-points): 95 s on 16 vCPUs (Intel Xeon)."]}}